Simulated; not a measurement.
{"formula": "C5H13N3O5", "space_group": "P2_1", "property": "refractive index and optical absorption", "method": {"name": "r²SCAN+rVV10 by independent particles, moved to HSE06's gap, without excitons, local fields, phonons or spin–orbit coupling", "program": "dft", "known_error": "In our tests on three crystals of molecules or rare-gas atoms the refractive index was 6 to 9% too high, partly because their relaxed cells are denser than the measured ones."}, "notes": ["Local fields, which are strong in a molecule or a molecular ion, would lower the index most along its bonds, and can halve the birefringence, though they hardly changed a carbonate's.", "The nitrate ion also absorbs light near 4.1 eV, by an excitation within the ion, which a band gap leaves out (in water at 303 nm: Holliman et al., 2017, Sci. Rep. 7, 11105).", "The onsets rest on HSE06's gap, which is too narrow in such crystals, and leave out excitons, which lower a real edge and so take back much of that error, or reverse it. In our two tests, that gap lay 0.3 and 0.4 eV above the measured edge of absorption.", "Coordinates of k are in the reciprocal axes of the conventional cell.", "The remaining notes are on the crystal's structure and ground state.", "In a crystal of molecules, the gap in r²SCAN+rVV10 was typically 35 to 45% narrower than by G₀W₀ in our tests."], "caution": "Some of these results are doubtful; see the notes after them.", "structure": {"cell": {"a": 5.126, "b": 7.68, "c": 10.928, "beta": 99.82}, "sites": [["C", "2a", 0.0209, 0, 0.2566], ["C", "2a", 0.0637, 0.2208, 0.4937], ["C", "2a", 0.1396, 0.836, 0.2118], ["C", "2a", 0.145, 0.2835, 0.372], ["C", "2a", 0.2399, 0.1284, 0.304], ["H", "2a", -0.022, 0.3482, 0.3143], ["H", "2a", -0.0055, 0.0872, 0.8493], ["H", "2a", 0.0894, 0.4666, 0.6694], ["H", "2a", 0.1199, 0.5586, 0.8189], ["H", "2a", 0.1419, 0.1719, 0.7347], ["H", "2a", 0.2197, 0.859, 0.1272], ["H", "2a", 0.2222, 0.2417, 0.8819], ["H", "2a", 0.296, 0.7854, 0.2834], ["H", "2a", 0.33, 0.1753, 0.2266], ["H", "2a", 0.3105, 0.5224, 0.4425], ["H", "2a", 0.3973, 0.0633, 0.3679], ["H", "2a", 0.4232, 0.4493, 0.3166], ["H", "2a", 0.4702, 0.8517, 0.5489], ["O", "2a", 0.1314, 0.4105, 0.0658], ["O", "2a", 0.1814, 0.7049, 0.5058], ["O", "2a", 0.2463, 0.1835, 0.5811], ["O", "2a", 0.4797, 0.9746, 0.8303], ["O", "2a", 0.4856, 0.3234, 0.0002], ["N", "2a", 0.0668, 0.1996, 0.8149], ["N", "2a", 0.3661, 0.4107, 0.399], ["N", "2a", 0.379, 0.4034, 0.0779]], "relaxed_in": "r²SCAN+rVV10", "starting_structure": "a measured one from the Crystallography Open Database"}, "values": {"refractive_index_at_long_wavelengths": 1.58, "electronic_permittivity": 2.5, "refractive_index_at_589_nm": 1.6, "refractive_index_at_589_nm_by_polarisation": {"along b": 1.53, "at 6° from c": 1.6, "nearly perpendicular to the bc plane": 1.66}, "birefringence_at_long_wavelengths": 0.119, "birefringence_at_589_nm": 0.128, "abbe_number": 58, "onset_of_direct_absorption_at_1_per_μm_eV": 5.97, "onset_above_band_gap_eV": 0.43, "onset_of_direct_absorption_at_10_per_μm_eV": 6.92, "direct_absorption_at_589_nm_per_μm": 0, "efficiency_of_an_ideal_solar_cell_0.5_μm_thick_by_direct_absorption_percent": 0.0}, "ground_state": {"method": "r²SCAN+rVV10", "program": "dft", "energy_above_hull_meV_per_atom": 259, "magnetic_order": "none"}, "notes_on_the_results": {"notes": ["Every transition is moved up by 1.47 eV, which makes the least direct gap 5.54 eV, as in HSE06. That is also its band gap.", "The transition across r²SCAN+rVV10's least direct gap, at the zone-boundary point k = (0, 0, 0.5), is forbidden or nearly so: its Kane energy 2|p|²/m is under 0.01 eV. The first transition at that point whose mean Kane energy is 1 eV or more lies 1.37 eV higher.", "Direct absorption that is under 1 per μm, but can still matter in a thick piece, begins at the least direct gap of 5.54 eV.", "Some polarisation reaches 1 per μm at 5.65 eV, but from 6.35 to 6.59 eV none does, and only at 6.68 eV do they all. The first polarisation lies at 39° from c and the last along b, 90° apart. In between, the strongest absorption falls back to 0.00 per μm, at 6.50 eV.", "Up to 13 eV, the mean ε₂, smoothed by 0.1 eV, has peaks of 5.0 at 7.2 eV, 1.9 at 8.1 eV, 1.4 at 10.7 eV and 1.9 at 11.4 eV.", "A weaker band lies below the main absorption, and the onset at 1 per μm may be either's."]}, "run_times": {"this_property": ["HSE06 single point with band energies (52 atoms, 16 k-points, bands at 4 k-points): 35 s on 16 vCPUs (AMD EPYC).", "r²SCAN+rVV10 single point with independent-particle optics (52 atoms, 40 k-points, 20-point k-mesh for the optics, 191 bands, k·p interpolation between the k-points): 37 s on 16 vCPUs (AMD EPYC).", "r²SCAN+rVV10 single point with independent-particle optics (52 atoms, 40 k-points, 1 k-point for the optics, 74 empty bands): 30 s on 16 vCPUs (AMD EPYC).", "Together these used 27 vCPU-minutes."]}}